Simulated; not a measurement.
{"formula": "CaSiO3", "space_group": "P2_1/m", "property": "electronic permittivity and Born charges", "method": {"name": "HSE06 perturbation theory, with the ions held, on the structure from r²SCAN", "program": "dft", "known_error": "In our tests of HSE06 on 19 crystals without moments, the electronic permittivity was typically 2% from the measured one, and at worst 35% too low."}, "notes": ["The indices and the reflectance, at normal incidence, hold well below the gap and above the vibrations, and the polarisability is by Clausius and Mossotti's relation. A single permittivity is a mean over directions, and the single index and the reflectance follow from the mean electronic permittivity. The principal indices are listed lowest first, and the birefringence is their spread.", "Tensors have x along a and y in the plane of a and b, and a Born tensor is that of the atom at its site's listed position, with a row for each direction of the field. An element's sites are numbered in the structure's order.", "The structure's stability wasn't tested in HSE06.", "The remaining notes are on the crystal's structure and ground state.", "The gap in r²SCAN is typically 20 to 30% too narrow, by our tests."], "caution": "The crystal's structure or ground state is in some doubt; see the notes after the results.", "values": {"electronic_permittivity": 2.66, "refractive_index": 1.63, "principal_refractive_indices": [1.626, 1.63, 1.635], "birefringence": 0.009, "reflectance_below_the_gap": 0.057, "electronic_polarisability_Å3_per_formula_unit": 5.56, "electronic_permittivity_tensor": [[2.64, 0, 0], [0, 2.66, 0], [0, 0, 2.67]], "born_charges_e": [{"site": "Ca1", "mean": 2.39, "tensor": [[2.37, 0, 0.08], [0, 2.38, 0], [0.05, 0, 2.43]]}, {"site": "Ca2", "mean": 2.35, "tensor": [[2.38, 0, 0.01], [0, 2.42, 0], [-0.11, 0, 2.26]]}, {"site": "Ca3", "mean": 2.44, "tensor": [[2.23, 0, 0.17], [0, 2.38, 0], [0.23, 0, 2.7]]}, {"site": "Si1", "mean": 3.14, "tensor": [[3.29, 0, -0.25], [0, 3.07, 0], [0.16, 0, 3.06]]}, {"site": "Si2", "mean": 3.0, "tensor": [[2.91, 0.07, -0.07], [0.07, 3.15, 0.12], [-0.17, 0.03, 2.94]]}, {"site": "O1", "mean": -1.8, "tensor": [[-2.57, 0, -0.02], [0, -1.21, 0], [-0.02, 0, -1.61]]}, {"site": "O2", "mean": -1.9, "tensor": [[-1.4, 0, 0.04], [0, -3.12, 0], [0.06, 0, -1.19]]}, {"site": "O3", "mean": -1.81, "tensor": [[-1.86, 0, -0.14], [0, -1.22, 0], [-0.29, 0, -2.35]]}, {"site": "O4", "mean": -1.81, "tensor": [[-1.68, 0.16, -0.36], [0.19, -1.79, 0.03], [-0.29, -0.05, -1.96]]}, {"site": "O5", "mean": -1.79, "tensor": [[-1.5, -0.04, 0.05], [-0.03, -1.75, -0.18], [0.08, -0.15, -2.12]]}, {"site": "O6", "mean": -1.8, "tensor": [[-1.94, -0.36, 0.42], [-0.47, -1.97, 0.61], [0.34, 0.52, -1.5]]}]}, "measured": ["Measured on CaSiO3 (phase not stated): refractive index 1.62.", "Measured on CaSiO3 (wollastonite, P-1): refractive index 1.632 (at 589 nm, single listed value).", "Measured on CaSiO3 (wollastonite, P-1): size of the birefringence 0.014 (single crystal, at 589 nm).", "Measured on CaSiO3 (wollastonite, triclinic, P-1): size of the birefringence 0.014 (at 589 nm, natural mineral)."], "structure": {"cell": {"a": 7.03, "b": 6.972, "c": 8.078, "beta": 97.02}, "sites": [["Ca", "2e", 0.0098, 0.25, 0.0105], ["Ca", "2e", 0.0943, 0.25, 0.6248], ["Ca", "2e", 0.6379, 0.25, 0.2958], ["Si", "2e", 0.5165, 0.25, 0.8616], ["Si", "4f", 0.2452, 0.0185, 0.3263], ["O", "2e", 0.2929, 0.25, 0.8767], ["O", "2e", 0.2988, 0.25, 0.3376], ["O", "2e", 0.6715, 0.25, 0.0242], ["O", "4f", 0.059, 0.517, 0.1944], ["O", "4f", 0.2051, 0.5462, 0.5085], ["O", "4f", 0.4414, 0.5634, 0.2611]], "relaxed_in": "r²SCAN", "starting_structure": "a calculated one from the Open Quantum Materials Database"}, "ground_state": {"method": "r²SCAN", "program": "dft", "energy_above_hull_meV_per_atom": 56, "magnetic_order": "none"}, "notes_on_the_results": {"notes": ["The remaining notes are on the crystal's structure and ground state.", "The crystal's relaxation began in space group P-1 with 30 atoms in the primitive cell, and ended within 0.03 Å of the higher symmetry of space group P2_1/m.", "The crystal lies 56 meV per atom above another structure of this formula, a measured one (COD 9005777) in space group P-1."]}, "run_times": {"this_property": ["HSE06 single point (30 atoms, 8 k-points): 25 s on 16 vCPUs (Intel Xeon).", "HSE06 DFPT permittivity and Born charges with their ground state (30 atoms, 8 k-points, further k-points of its own for the field's response): 2.2 min on 16 vCPUs (Intel Xeon).", "Together these used 42 vCPU-minutes."]}}